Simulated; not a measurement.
{"formula": "RaOsO3", "space_group": "P6_3/mmc", "property": "orbital make-up of the electronic states", "method": {"name": "r²SCAN, with Löwdin's projections of the states", "program": "our DFT code", "known_error": "In our tests on 61 crystals, our DFT code and VASP agreed within 0.05 eV on a centre and 1 point on a share nine times in ten, but another choice of orbitals often changes a share by 10 to 60% of itself, and typically moves a centre by 0.1 eV, or by 0.3 for an early metal's d and 0.7 for a metal's p."}, "notes": ["Our DFT code projects the states on free atoms' orbitals, made orthogonal by Löwdin's method, and our own script averages over energy, so counts and shares are approximate.", "A shell's centre is the mean energy of the middle 80% of its filled states, over all its element's atoms, and its marks are the means around their 10% and 90% points. Its count includes its share of the bonds, so a formally empty shell has one too.", "What a shell has below the lowest energy that is counted, as in the 2s bands of N, O and F, is left out, so its count can be short.", "Energies are from the Fermi level, and states are counted down to −12 eV. A shell may have gaps between its marks, so its centre is a mean and needn't be a level. Weight in a distant band can pull a mark far out, and the centre too.", "Densities of states are of both spins, and are converged to about 5%, except beside narrow peaks and in dips. Those at the Fermi level are averaged over about 0.1 eV, so beside a steep edge they take in its tail.", "The rest of the states lies in shells that aren't named, such as most elements' outer s, or in no orbital, as between the atoms. Most metals' empty p shells aren't projected on, so their neighbours' counts and shares take in part of that weight.", "The empty d shell of Ra is projected on for the shares, and not for the counts.", "The d shell of Ra is wide enough to take in part of the neighbours' states, so its weight at the Fermi level can be too high.", "These states are calculated without spin–orbit coupling, which would split Os 5d.", "The remaining notes are on the crystal's structure and ground state.", "Nearly all the compounds of Ra from which the hull is built are copies of like elements' compounds, so a missing competing phase is likelier than usual.", "Without a U, r²SCAN can turn an insulating oxide or halide with moments into a metal.", "The magnetic orders were compared without spin–orbit coupling, which is strong on Os, and can change which is lowest.", "r²SCAN can give a metal moments that are too large, or that the real one lacks, and can choose the wrong order."], "caution": "The crystal's structure or ground state is in some doubt; see the notes after the results.", "structure": {"cell": {"a": 5.857, "c": 9.612}, "sites": [["Ra", "2a", 0, 0, 0], ["Ra", "2c", "1/3", "2/3", 0.25], ["Os", "4f", "1/3", "2/3", 0.6179], ["O", "6g", 0.5, 0, 0], ["O", "6h", 0.8211, 0.6422, 0.25]], "relaxed_in": "r²SCAN", "starting_structure": "a guess, made by putting other elements into another crystal's structure, with its cell estimated from like compounds, by learned potentials and a fit to DFT's volumes"}, "values": {"filled_shells": {"Os 5d": {"electrons_per_atom": 5.8, "centre_eV": -4.24, "lower_mark_eV": -7.8, "upper_mark_eV": -0.5}, "O 2p": {"electrons_per_atom": 5.0, "centre_eV": -5.03, "lower_mark_eV": -7.8, "upper_mark_eV": -2.5}}, "states_at_the_fermi_level_per_eV_per_atom": 0.24, "mean_states_per_eV_per_atom_in_ranges_from_the_fermi_level": {"−1.5 to 0 eV": 0.37, "−0.3 to 0 eV": 0.34, "0 to 0.3 eV": 0.27, "0 to 1.5 eV": 0.27}, "shares_at_the_fermi_level_percent": {"Os 5d": 66, "O 2p": 30, "Ra 6d": 2, "the rest": 2}, "states_at_the_fermi_level_per_eV_per_atom_of_its_element": {"Ra 6d": 0.027, "Os 5d": 0.8, "O 2p": 0.12}}, "ground_state": {"method": "r²SCAN", "program": "our DFT code", "energy_above_hull_meV_per_atom": 41, "magnetic_order": "antiferromagnetic"}, "notes_on_the_results": {"notes": ["Within 1.5 eV of the Fermi level the density of states, per eV and atom and averaged over about 0.1 eV, is highest (0.60) at +0.60 eV. It stays above half of that from +0.18 to +0.78 eV. Within 1.5 eV of the Fermi level it is lowest (0.001) at the upper end of that range.", "The remaining notes are on the crystal's structure and ground state.", "Another structure of this formula, one built by analogy with a form of BaRuO₃, in space group R-3m, lies 10 meV per atom below the crystal.", "By the formula's charges, its Os has four 5d electrons, and in an octahedron spin–orbit coupling usually leaves such an ion with no moment (J = 0). So the real crystal may well have no moments on Os, and no order of them. In our tests K₂OsBr₆ and Ba₂YIrO₆ kept their moments even with the coupling, though both are really non-magnetic (Warzanowski et al., doi:10.1103/PhysRevB.108.125120, 2023; and Hammerath et al., arXiv:1707.06027, 2017)."]}, "run_times": {"this_property": ["Our DFT code, r²SCAN single point with density of states, 2 runs (20 atoms, 196 k-points, 1,183-point k-mesh for the density of states, spin-polarised): 52 s to 2.4 min each on 16 vCPUs.", "Of these, the runs added for the analysis of the shells (methods run: r²SCAN) used 14 vCPU-minutes.", "Of these, the runs added for the analysis of the Fermi level (methods run: r²SCAN) used 38 vCPU-minutes.", "A calculation may also rest on runs that weren't added for it."]}}